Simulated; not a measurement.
{"formula": "Y2Ti2O7", "space_group": "Fd-3m", "property": "electronic permittivity and Born charges", "method": {"name": "HSE06 perturbation theory, with the ions held, on the structure from r²SCAN", "program": "dft", "known_error": "In our tests of HSE06 on 19 crystals without moments, the electronic permittivity was typically 2% from the measured one, and at worst 35% too low."}, "notes": ["The indices and the reflectance, at normal incidence, hold well below the gap and above the vibrations, and the polarisability is by Clausius and Mossotti's relation.", "Tensors have x along a and y in the plane of a and b, and a Born tensor is that of the atom at its site's listed position, with a row for each direction of the field. An element's sites are numbered in the structure's order.", "The structure's stability wasn't tested in HSE06.", "The remaining notes are on the crystal's structure and ground state.", "A real form can lie above another if it is made at high pressure or temperature. DFT can also misrank two forms, as r²SCAN puts rutile above anatase, and hcp Co above bcc.", "In a wide-gap oxide of Ti, V, Nb, Ta, Mo or W, the gap in r²SCAN is typically 0 to 15% below the measured edge of absorption, by our tests."], "values": {"electronic_permittivity": 4.86, "refractive_index": 2.2, "principal_refractive_indices": [2.204, 2.204, 2.204], "birefringence": 0.0, "reflectance_below_the_gap": 0.141, "electronic_polarisability_Å3_per_formula_unit": 17.3, "electronic_permittivity_tensor": [[4.86, 0, 0], [0, 4.86, 0], [0, 0, 4.86]], "born_charges_e": [{"site": "Y", "mean": 3.89, "tensor": [[3.89, 0.01, 0.01], [0.01, 3.89, 0.01], [0.01, 0.01, 3.89]]}, {"site": "Ti", "mean": 6.22, "tensor": [[6.22, -0.11, -0.11], [-0.11, 6.22, -0.11], [-0.11, -0.11, 6.22]]}, {"site": "O1", "mean": -2.62}, {"site": "O2", "mean": -2.93, "tensor": [[-2.36, 0, 0], [0, -3.22, -1.41], [0, -1.41, -3.22]]}]}, "measured": ["Measured: refractive index 2.34 (quoted bulk value)."], "structure": {"origin_choice": 2, "cell": {"a": 10.095}, "sites": [["Y", "16c", 0, 0, 0], ["Ti", "16d", 0.5, 0.5, 0.5], ["O", "8a", 0.125, 0.125, 0.125], ["O", "48f", 0.4204, 0.125, 0.125]], "relaxed_in": "r²SCAN", "starting_structure": "a measured one from the Crystallography Open Database"}, "ground_state": {"method": "r²SCAN", "program": "dft", "energy_above_hull_meV_per_atom": 9, "magnetic_order": "none"}, "notes_on_the_results": {"notes": ["The remaining notes are on the crystal's structure and ground state.", "The crystal lies 9 meV per atom above another structure of this formula, one built by analogy with a form of Nd₂Ti₂O₇, in space group P2_1."]}, "run_times": {"this_property": ["HSE06 single point (22 atoms, 2×2×2 k-mesh): 23 s on 16 vCPUs (Intel Xeon).", "HSE06 DFPT permittivity and Born charges with their ground state (22 atoms, 2×2×2 k-mesh, 4×4×4 k-mesh for the field's response in a reduced basis, 2×2×2 k-mesh for the exact exchange in that response): 12 min on 16 vCPUs (Intel Xeon).", "Together these used 3.2 vCPU-hours."]}}